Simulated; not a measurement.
{"formula": "W3Ru3Ir2", "space_group": "Pmmm", "property": "plasma frequency and Fermi velocity", "method": {"name": "r²SCAN", "program": "The DFT code and BoltzTraP2 26.3.1", "known_error": "In our tests on 28 metals, its plasma frequencies missed the measured ones by 13% in the median and were mostly too high, most of all in the magnets Fe and FeSn, at 1.7 and 2.6 times the measured."}, "notes": ["BoltzTraP2 interpolated the bands from 1956 irreducible k-points. The sums over the Fermi surface are at 300 K, without spin–orbit coupling. The plasma frequency is Drude's, unscreened. All electrons are taken to have one mean free path λ, which isn't calculated. Correlations that make electrons heavier are left out."], "values": {"plasma_frequency_eV": 5.71, "rms_fermi_velocity_1e5_m_per_s": 5.28, "resistivity_times_mean_free_path_1e-16_ohm_m2": 8.79, "lowest_plasma_frequency_eV": 4.93, "highest_plasma_frequency_eV": 6.18, "resistivity_times_mean_free_path_along_best_axis_1e-16_ohm_m2": 7.43, "resistivity_times_mean_free_path_along_worst_axis_1e-16_ohm_m2": 11.7}, "structure": {"cell": {"a": 3.847, "b": 3.88, "c": 7.773}, "sites": [["W", "1a", 0, 0, 0], ["W", "2r", 0, 0.5, 0.2562], ["Ru", "1c", 0, 0, 0.5], ["Ru", "1f", 0.5, 0.5, 0], ["Ru", "1h", 0.5, 0.5, 0.5], ["Ir", "2s", 0.5, 0, 0.2533]], "relaxed_in": "r²SCAN", "starting_structure": "a calculated one from the Alexandria database"}, "ground_state": {"method": "r²SCAN", "program": "dft", "energy_above_hull_meV_per_atom": 81, "magnetic_order": "none"}, "notes_on_the_results": {"notes": ["The plasma frequency is 6.18 eV along b, 5.95 along a and 4.93 along c, with a root mean square of 5.71. On their own k-mesh, these sums have 0.65 states per eV and atom at the Fermi level.", "The resistivity times λ is 7.43 × 10⁻¹⁶ Ω m² along b, 8.25 along a and 11.7 along c, with a harmonic mean of 8.79."]}, "run_times": {"this_property": ["r²SCAN single point with band energies (8 atoms, 392 k-points, bands at 117 k-points): 24 s on 4 vCPUs (Intel Xeon).", "r²SCAN single point with band energies, 7 runs (8 atoms, 392 k-points): from 6 s (bands at 300 k-points) to 34 s (bands at 978 k-points) on 16 vCPUs, summing to 2.0 min.", "BoltzTraP2, band interpolation and Boltzmann transport, 4 runs (8 atoms, 11 bands): from 12 s (117 irreducible k-points) to 46 s (1,956 irreducible k-points) on 4 vCPUs (AMD EPYC), summing to 91 s.", "Together these used 40 vCPU-minutes."]}}